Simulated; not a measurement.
{"material": "Tl(0001) on ZrSiO₄(100) (zircon structure)", "family": "metal films on oxides and halides", "design": {"metal": "Tl(0001)", "substrate": "ZrSiO4(100)"}, "interface": "Tl(0001) on ZrSiO₄(100) (zircon structure)", "metal_structure": "hcp", "model": "A clean film on a clean face, at 0 K. It is strained to a common cell with at least six of its atoms to a layer, and never to a smaller one or a multiple of that, even where the two lattices match, so it usually meets the face at many different sites. The work of adhesion is the work to part them, or twice the metal's surface energy if that is less. The contact angle follows from it by the Young–Dupré equation.", "method": "r²SCAN+rVV10 with PAW at 450 eV, in the DFT code. The learned potential PET-MAD searched for the face's reconstruction and the film's placing, and DFT relaxed the lowest that it found, with the ceramic's lower half held and the film's outer layers rigid. There is no dipole correction. Each material's crystal and surface energy, and an insulator's band edges, were calculated once beforehand, and aren't among this design's timed runs.", "check_against_measurements": {"summary": "The work of adhesion was compared with published wetting, mostly read at second hand (Harding 1970, Ogino 1973, Li 1992, Gladkikh 2015, and others). Nearly all is of liquid drops, whose works were divided by 0.78, the median ratio of the liquids' measured tensions to the calculated surface energies. On 46 pairs, changes were 0.73 J/m² off, against 0.84 for predicting none, but changes of substrate alone were no better than predicting none, and Fe, Co and Ni on silica came out about 1 J/m² too low. So the least change is supported only for a change of metal. A single contact angle, fitted to all pairs, does better, at 0.60. Pairs that reacted in the laboratory were left out, though some are allowed here, such as Ti on MgO. The angle was not scored, and the height and the barrier are unchecked. Three pairs that were found later, on Y₂O₃ and BaTiO₃, were missed by 0.4 to 0.6 J/m², and leave those figures nearly as they are. Only 16 of the listed crystals were compared, so the rest are unchecked, as are films of Sb, Bi and compounds.", "properties": {"work of adhesion": {"bar": "missed, with an error in a change of 0.73 J/m² where at most 0.45 was allowed, and 73% of signs right where 80% were needed", "least_change_taken_as_resolved": "0.8 J/m²"}}, "failed": {"a work of adhesion's change between two substrates": "an error in a change of 0.68 J/m², against a bar of 0.45 and 0.60 for predicting no change"}}, "warnings": ["To fit the cell, the film is strained by over 7% in one direction, far more than a thick film would hold. The work to part is that strained film's, while the metal's surface energy, which sets the contact angle and caps the work of adhesion, is the unstrained one."], "work_of_adhesion_J_per_m2": 0.49, "work_to_part_J_per_m2": 0.49, "work_to_part_before_sides_relax_J_per_m2": 0.57, "work_to_part_by_PET_MAD_J_per_m2": 0.34, "given_back_as_sides_relax_J_per_m2": {"film": 0.02, "ceramic": 0.05}, "contact_angle_degrees": 87, "metal_surface_energy_J_per_m2": 0.47, "ceramic_surface_energy_mean_of_both_faces_J_per_m2": 1.28, "first_layer_above_highest_ceramic_atom_angstrom": 2.3, "first_layer_to_nearest_ceramic_atom": {"Tl–O": {"least_angstrom": 2.66, "mean_angstrom": 3.07, "film_atoms": 11, "film_atoms_near_the_least": 5, "near_means_within_angstrom": 0.35}, "Tl–Zr": {"least_angstrom": 3.42, "mean_angstrom": 3.95, "film_atoms": 11, "film_atoms_near_the_least": 4, "near_means_within_angstrom": 0.35}, "Tl–Si": {"least_angstrom": 3.63, "mean_angstrom": 3.94, "film_atoms": 11, "film_atoms_near_the_least": 7, "near_means_within_angstrom": 0.35}}, "in_the_top_angstrom_of_a_cell_of_the_bare_face": "2 O", "area_angstrom2": 118.6, "film_principal_strains": [0.0953, -0.0664], "angle_as_laid_between_film_shortest_in_plane_bond_and_face_shortest_repeat_degrees": 28.9, "k_mesh": [4, 2, 1], "electron_barrier_with_HSE06_edges_eV": 1.57, "ceramic_HSE06_gap_on_its_mesh_eV": 6.51, "barrier_range_over_the_middle_atoms_eV": 0.41, "barrier_definition": "The bulk's HSE06 conduction edge, lined up on the electrostatic potential at the slab's middle atoms, less the slab's r²SCAN+rVV10 Fermi level. The range is the span of those atoms' line-ups. That span is between single sites of a thin, relaxed slab, and isn't the mean's error. In 173 test designs the innermost atoms alone moved the mean by at most about 0.25 eV.", "bulk_HSE06_and_r2SCAN_edges_seconds_on_16_CPUs": 24, "structure_relaxed_by_PET_MAD": {"cell_angstrom": [[5.982, 0.0, 0.0], [0.0, 19.822, 0.0], [0.0, 0.0, 30.902]], "elements": ["O", "O", "O", "O", "O", "O", "Zr", "Zr", "Zr", "Si", "Si", "Si", "O", "O", "O", "O", "O", "O", "Zr", "Zr", "Zr", "Si", "Si", "Si", "O", "O", "O", "O", "O", "O", "O", "O", "O", "O", "O", "O", "O", "O", "O", "O", "O", "O", "Zr", "Zr", "Zr", "Si", "Si", "Si", "O", "O", "O", "O", "O", "O", "Zr", "Zr", "Zr", "Si", "Si", "Si", "O", "O", "O", "O", "O", "O", "O", "O", "O", "O", "O", "O", "O", "O", "O", "O", "O", "O", "Zr", "Zr", "Zr", "Si", "Si", "Si", "O", "O", "O", "O", "O", "O", "Zr", "Zr", "Zr", "Si", "Si", "Si", "O", "O", "O", "O", "O", "O", "O", "O", "O", "O", "O", "O", "Tl", "Tl", "Tl", "Tl", "Tl", "Tl", "Tl", "Tl", "Tl", "Tl", "Tl", "Tl", "Tl", "Tl", "Tl", "Tl", "Tl", "Tl", "Tl", "Tl", "Tl", "Tl", "Tl", "Tl", "Tl", "Tl", "Tl", "Tl", "Tl", "Tl", "Tl", "Tl", "Tl", "Tl", "Tl", "Tl", "Tl", "Tl", "Tl", "Tl", "Tl", "Tl", "Tl", "Tl"], "positions_angstrom": [[2.499, 1.65, 5.501], [2.499, 8.258, 5.501], [2.499, 14.865, 5.501], [3.483, 4.954, 5.5], [3.483, 11.562, 5.5], [3.483, 18.169, 5.5], [5.163, 4.954, 6.722], [5.163, 11.561, 6.722], [5.163, 18.168, 6.722], [3.704, 1.65, 6.563], [3.704, 8.258, 6.563], [3.704, 14.865, 6.563], [4.842, 2.841, 6.546], [4.842, 9.449, 6.546], [4.842, 16.056, 6.546], [4.843, 0.46, 6.547], [4.843, 7.068, 6.547], [4.843, 13.675, 6.547], [0.819, 1.65, 6.723], [0.819, 8.258, 6.723], [0.819, 14.865, 6.723], [2.278, 4.953, 6.563], [2.278, 11.56, 6.563], [2.278, 18.168, 6.563], [1.141, 6.144, 6.547], [1.141, 12.751, 6.547], [1.141, 19.358, 6.547], [1.14, 3.763, 6.546], [1.14, 10.371, 6.546], [1.14, 16.978, 6.546], [2.723, 1.651, 7.91], [2.723, 8.258, 7.91], [2.723, 14.866, 7.91], [3.261, 4.954, 7.909], [3.261, 11.562, 7.909], [3.261, 18.169, 7.909], [5.646, 4.955, 8.768], [5.646, 11.562, 8.768], [5.646, 18.17, 8.768], [0.336, 1.653, 8.768], [0.336, 8.26, 8.768], [0.336, 14.867, 8.768], [2.243, 1.652, 9.986], [2.243, 8.259, 9.986], [2.243, 14.866, 9.986], [0.748, 4.956, 9.986], [0.748, 11.563, 9.986], [0.748, 18.17, 9.986], [1.818, 6.174, 9.986], [1.818, 12.781, 9.986], [1.818, 19.389, 9.986], [1.818, 3.737, 9.986], [1.818, 10.345, 9.986], [1.818, 16.952, 9.986], [3.739, 4.956, 9.986], [3.739, 11.563, 9.986], [3.739, 18.17, 9.986], [5.235, 1.652, 9.986], [5.235, 8.259, 9.986], [5.235, 14.867, 9.986], [4.164, 2.87, 9.986], [4.164, 9.478, 9.986], [4.164, 16.085, 9.986], [4.164, 0.434, 9.986], [4.164, 7.041, 9.986], [4.164, 13.648, 9.986], [5.662, 4.956, 11.229], [5.664, 11.566, 11.232], [5.662, 18.172, 11.232], [0.32, 1.654, 11.229], [0.321, 8.26, 11.231], [0.319, 14.866, 11.232], [2.706, 1.654, 12.099], [2.711, 8.255, 12.099], [2.702, 14.865, 12.104], [3.274, 4.957, 12.101], [3.28, 11.566, 12.106], [3.272, 18.178, 12.101], [5.191, 4.957, 13.237], [5.194, 11.563, 13.25], [5.179, 18.17, 13.251], [3.7, 1.654, 13.413], [3.713, 8.258, 13.408], [3.706, 14.867, 13.41], [4.835, 2.848, 13.43], [4.841, 9.455, 13.437], [4.832, 16.065, 13.424], [4.832, 0.46, 13.443], [4.845, 7.063, 13.431], [4.837, 13.671, 13.438], [0.79, 1.652, 13.237], [0.806, 8.26, 13.247], [0.792, 14.869, 13.252], [2.282, 4.955, 13.418], [2.28, 11.563, 13.415], [2.269, 18.173, 13.408], [1.152, 6.15, 13.445], [1.15, 12.759, 13.444], [1.14, 19.37, 13.431], [1.145, 3.763, 13.437], [1.15, 10.367, 13.426], [1.14, 16.976, 13.435], [2.522, 1.658, 14.516], [2.548, 8.266, 14.521], [2.544, 14.867, 14.53], [3.463, 4.953, 14.518], [3.446, 11.565, 14.533], [3.431, 18.166, 14.525], [4.78, 22.103, 17.195], [8.066, 20.403, 16.992], [5.4, 18.518, 17.127], [4.039, 25.801, 17.025], [7.345, 24.014, 17.23], [3.5, 29.47, 16.961], [6.78, 27.581, 17.188], [9.025, 33.061, 16.854], [6.322, 31.186, 17.132], [8.589, 36.63, 16.963], [5.818, 34.782, 17.105], [6.776, 21.775, 19.951], [4.056, 19.926, 19.873], [7.296, 18.166, 19.946], [6.164, 25.436, 19.979], [3.499, 23.587, 19.88], [5.604, 29.041, 19.925], [8.885, 27.234, 19.894], [5.068, 32.6, 19.869], [8.325, 30.833, 19.898], [4.564, 36.166, 19.87], [7.794, 34.399, 19.895], [4.585, 22.132, 22.644], [7.848, 20.33, 22.644], [5.129, 18.528, 22.644], [4.041, 25.736, 22.644], [7.304, 23.934, 22.644], [3.498, 29.34, 22.644], [6.761, 27.538, 22.644], [8.936, 32.944, 22.644], [6.217, 31.142, 22.644], [8.392, 36.548, 22.644], [5.673, 34.746, 22.644], [6.579, 22.132, 25.402], [3.86, 20.33, 25.402], [7.123, 18.528, 25.402], [6.036, 25.736, 25.402], [3.316, 23.934, 25.402], [5.492, 29.34, 25.402], [8.755, 27.538, 25.402], [4.948, 32.944, 25.402], [8.211, 31.142, 25.402], [4.404, 36.548, 25.402], [7.667, 34.746, 25.402]]}, "structure_relaxed_by_DFT": {"cell_angstrom": [[5.982, 0.0, 0.0], [0.0, 19.822, 0.0], [0.0, 0.0, 30.902]], "elements": ["O", "O", "O", "O", "O", "O", "Zr", "Zr", "Zr", "Si", "Si", "Si", "O", "O", "O", "O", "O", "O", "Zr", "Zr", "Zr", "Si", "Si", "Si", "O", "O", "O", "O", "O", "O", "O", "O", "O", "O", "O", "O", "O", "O", "O", "O", "O", "O", "Zr", "Zr", "Zr", "Si", "Si", "Si", "O", "O", "O", "O", "O", "O", "Zr", "Zr", "Zr", "Si", "Si", "Si", "O", "O", "O", "O", "O", "O", "O", "O", "O", "O", "O", "O", "O", "O", "O", "O", "O", "O", "Zr", "Zr", "Zr", "Si", "Si", "Si", "O", "O", "O", "O", "O", "O", "Zr", "Zr", "Zr", "Si", "Si", "Si", "O", "O", "O", "O", "O", "O", "O", "O", "O", "O", "O", "O", "Tl", "Tl", "Tl", "Tl", "Tl", "Tl", "Tl", "Tl", "Tl", "Tl", "Tl", "Tl", "Tl", "Tl", "Tl", "Tl", "Tl", "Tl", "Tl", "Tl", "Tl", "Tl", "Tl", "Tl", "Tl", "Tl", "Tl", "Tl", "Tl", "Tl", "Tl", "Tl", "Tl", "Tl", "Tl", "Tl", "Tl", "Tl", "Tl", "Tl", "Tl", "Tl", "Tl", "Tl"], "positions_angstrom": [[2.499, 1.65, 5.501], [2.499, 8.258, 5.501], [2.499, 14.865, 5.501], [3.483, 4.954, 5.5], [3.483, 11.562, 5.5], [3.483, 18.169, 5.5], [5.163, 4.954, 6.722], [5.163, 11.561, 6.722], [5.163, 18.168, 6.722], [3.704, 1.65, 6.563], [3.704, 8.258, 6.563], [3.704, 14.865, 6.563], [4.842, 2.841, 6.546], [4.842, 9.449, 6.546], [4.842, 16.056, 6.546], [4.843, 0.46, 6.547], [4.843, 7.068, 6.547], [4.843, 13.675, 6.547], [0.819, 1.65, 6.723], [0.819, 8.258, 6.723], [0.819, 14.865, 6.723], [2.278, 4.953, 6.563], [2.278, 11.56, 6.563], [2.278, 18.168, 6.563], [1.141, 6.144, 6.547], [1.141, 12.751, 6.547], [1.141, 19.358, 6.547], [1.14, 3.763, 6.546], [1.14, 10.371, 6.546], [1.14, 16.978, 6.546], [2.723, 1.651, 7.91], [2.723, 8.258, 7.91], [2.723, 14.866, 7.91], [3.261, 4.954, 7.909], [3.261, 11.562, 7.909], [3.261, 18.169, 7.909], [5.646, 4.955, 8.768], [5.646, 11.562, 8.768], [5.646, 18.17, 8.768], [0.336, 1.653, 8.768], [0.336, 8.26, 8.768], [0.336, 14.867, 8.768], [2.243, 1.652, 9.986], [2.243, 8.259, 9.986], [2.243, 14.866, 9.986], [0.748, 4.956, 9.986], [0.748, 11.563, 9.986], [0.748, 18.17, 9.986], [1.818, 6.174, 9.986], [1.818, 12.781, 9.986], [1.818, 19.389, 9.986], [1.818, 3.737, 9.986], [1.818, 10.345, 9.986], [1.818, 16.952, 9.986], [3.739, 4.956, 9.986], [3.739, 11.563, 9.986], [3.739, 18.17, 9.986], [5.235, 1.652, 9.986], [5.235, 8.259, 9.986], [5.235, 14.867, 9.986], [4.164, 2.87, 9.986], [4.164, 9.478, 9.986], [4.164, 16.085, 9.986], [4.164, 0.434, 9.986], [4.164, 7.041, 9.986], [4.164, 13.648, 9.986], [5.649, 4.955, 11.201], [5.652, 11.559, 11.204], [5.649, 18.175, 11.203], [0.333, 1.655, 11.202], [0.335, 8.254, 11.203], [0.331, 14.865, 11.204], [2.7, 1.655, 12.048], [2.715, 8.253, 12.049], [2.703, 14.864, 12.054], [3.275, 4.953, 12.046], [3.283, 11.558, 12.056], [3.27, 18.178, 12.051], [5.201, 4.954, 13.244], [5.201, 11.564, 13.269], [5.175, 18.167, 13.275], [3.703, 1.656, 13.352], [3.734, 8.253, 13.342], [3.717, 14.865, 13.348], [4.831, 2.85, 13.35], [4.849, 9.453, 13.368], [4.827, 16.068, 13.355], [4.821, 0.459, 13.374], [4.846, 7.051, 13.348], [4.833, 13.664, 13.356], [0.778, 1.648, 13.251], [0.809, 8.261, 13.27], [0.791, 14.87, 13.276], [2.274, 4.95, 13.353], [2.276, 11.562, 13.356], [2.252, 18.176, 13.344], [1.158, 6.148, 13.379], [1.156, 12.76, 13.368], [1.137, 19.377, 13.352], [1.144, 3.759, 13.361], [1.163, 10.359, 13.363], [1.142, 16.972, 13.359], [2.527, 1.67, 14.457], [2.581, 8.257, 14.466], [2.566, 14.867, 14.478], [3.455, 4.937, 14.451], [3.437, 11.563, 14.478], [3.401, 18.174, 14.472], [4.892, 21.854, 16.756], [8.043, 20.362, 16.886], [5.469, 18.323, 16.684], [3.931, 25.749, 16.879], [7.168, 24.094, 16.871], [3.388, 29.413, 16.784], [6.554, 27.658, 16.738], [8.964, 33.015, 16.775], [6.229, 31.16, 16.708], [8.571, 36.555, 16.776], [5.795, 34.651, 16.645], [6.746, 21.957, 19.58], [4.184, 19.921, 19.432], [7.308, 18.327, 19.564], [6.125, 25.566, 19.584], [3.54, 23.566, 19.385], [5.584, 29.12, 19.506], [8.782, 27.36, 19.498], [5.12, 32.667, 19.462], [8.28, 30.989, 19.52], [4.648, 36.19, 19.421], [7.785, 34.581, 19.531], [4.616, 22.133, 22.125], [7.879, 20.331, 22.125], [5.16, 18.529, 22.125], [4.072, 25.737, 22.125], [7.335, 23.935, 22.125], [3.528, 29.341, 22.125], [6.791, 27.539, 22.125], [8.966, 32.945, 22.125], [6.247, 31.143, 22.125], [8.423, 36.549, 22.125], [5.703, 34.747, 22.125], [6.61, 22.133, 24.883], [3.89, 20.331, 24.883], [7.154, 18.529, 24.883], [6.066, 25.737, 24.883], [3.347, 23.935, 24.883], [5.522, 29.341, 24.883], [8.785, 27.539, 24.883], [4.978, 32.945, 24.883], [8.241, 31.143, 24.883], [4.434, 36.549, 24.883], [7.698, 34.747, 24.883]]}, "run_times": ["search of a film's placings with PET-MAD (152 atoms): 133 s on 16 vCPUs (AMD EPYC).", "r²SCAN+rVV10 relaxation of a slab, 5 runs (44 to 152 atoms): 63 to 584 s each on 16 vCPUs (AMD EPYC, Intel Xeon).", "r²SCAN+rVV10 levels of a slab (152 atoms): 98 s on 16 vCPUs (AMD EPYC)."]}